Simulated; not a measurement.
{"formula": "Tl2ZrF6", "space_group": "P4_2/mnm", "property": "refractive index and optical absorption", "method": {"name": "r²SCAN by independent particles, moved to HSE06's gap, without excitons, local fields, phonons or spin–orbit coupling", "program": "dft", "known_error": "In our tests on 54 crystals with direct gaps over 1.2 eV, it missed the refractive index measured below the gap by 3% on average, while Abbe numbers were about a quarter too high, and absorption near the edge was often only half the measured."}, "notes": ["If p, d or f levels of Tl form a band edge, spin–orbit coupling mixes them, which can brighten a weak or forbidden transition, though not one that parity forbids.", "The onsets share the error of HSE06's gap. In our tests on ten halides of Tl or Pb, HSE06 without spin–orbit coupling missed the measured gap by 0.3 eV on average, either way.", "In our tests on five halides of Tl or Pb, HSE06's gap with the coupling was 0.4 to 1.0 eV narrower than the measured one.", "Coordinates of k are in the reciprocal axes of the conventional cell.", "The remaining notes are on the crystal's structure and ground state.", "The gap of a halide in r²SCAN is typically 25 to 35% too narrow, by our tests.", "With spin–orbit coupling a gap in r²SCAN is usually too narrow, so it needn't be nearer the real one than the gap without."], "caution": "Some of these results are doubtful; see the notes after them.", "values": {"refractive_index_at_long_wavelengths": 1.62, "electronic_permittivity": 2.64, "refractive_index_at_589_nm": 1.65, "refractive_index_at_589_nm_by_polarisation": {"across c": 1.64, "along c": 1.67}, "birefringence_at_long_wavelengths": 0.026, "birefringence_at_589_nm": 0.028, "abbe_number": 35, "onset_of_direct_absorption_at_1_per_μm_eV": 6.23, "onset_above_band_gap_eV": 0.4, "onset_of_direct_absorption_at_10_per_μm_eV": 6.29, "direct_absorption_at_589_nm_per_μm": 0, "efficiency_of_an_ideal_solar_cell_0.5_μm_thick_by_direct_absorption_percent": 0.0}, "structure": {"cell": {"a": 5.678, "c": 11.965}, "sites": [["Tl", "4e", 0, 0, 0.3371], ["Zr", "2a", 0, 0, 0], ["F", "4f", 0.2523, 0.2523, 0], ["F", "8j", 0.3275, 0.3275, 0.3774]], "relaxed_in": "r²SCAN", "starting_structure": "a calculated one from the Open Quantum Materials Database"}, "ground_state": {"method": "r²SCAN", "program": "dft", "energy_above_hull_meV_per_atom": 44, "magnetic_order": "none"}, "notes_on_the_results": {"notes": ["Every transition is moved up by 0.68 eV, which makes the least direct gap 6.08 eV, as in HSE06. The band gap in HSE06 is 5.83 eV, and without phonons nothing is absorbed between the two.", "The transition across r²SCAN's least direct gap, at a point near k = (0.29, 0, 0), is forbidden or nearly so: its Kane energy 2|p|²/m is under 0.01 eV. The first transition at that point whose mean Kane energy is 1 eV or more lies 0.28 eV higher.", "The polarisations' onsets lie close together: their spread, from where one reaches 1 per μm to where all do, is 0.05 eV.", "Up to 13 eV, the mean ε₂, smoothed by 0.1 eV, has peaks of 4.4 at 6.8 eV and 5.6 at 9.1 eV.", "Spin–orbit coupling, which is left out, narrows the least direct gap by 0.24 eV, and may move the onsets by as much.", "The remaining notes are on the crystal's structure and ground state.", "The crystal lies 44 meV per atom above another structure of this formula, one built by analogy with a form of K₂ZrF₆, in space group C2/c."]}, "run_times": {"this_property": ["HSE06 single point with band energies (18 atoms, 16 k-points, bands at 6 k-points): 13 s on 16 vCPUs (AMD EPYC).", "r²SCAN single point with independent-particle optics (18 atoms, 75 k-points, 163 bands, k·p interpolation between the k-points): 81 s on 4 vCPUs (Intel Xeon).", "r²SCAN single point with independent-particle optics (18 atoms, 75 k-points, 1 k-point for the optics, 53 empty bands): 31 s on 4 vCPUs (Intel Xeon).", "Together these used 11 vCPU-minutes."]}}